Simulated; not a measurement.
{"formula": "Hf2S", "space_group": "P6_3/mmc", "property": "lattice thermal conductivity", "of": {"temperature_K": 600}, "method": {"name": "the phonons' Boltzmann equation with three-phonon, four-phonon and isotope scattering but none by electrons, and wave-like tunnelling between branches, on forces from r²SCAN", "program": "The DFT code, phono3py 4.13 and FourPhonon 1.3, with our own scripts for the force constants", "known_error": "In our test on six metals, against the lattice's part in published calculations that have the electrons' scattering, three came within 15% and three were about 2 to 4 times too high, and four carbides and nitrides that we checked for their high values were 4 to 9 times too high."}, "notes": ["The conductivity is a mean over directions, for the perfect lattice as it is at 0 K, whether or not that survives to this temperature.", "The force constants were fitted to the forces in 92 randomly displaced supercells, without the long-range forces of Born charges, which need a gap.", "In r²SCAN the crystal has no gap, or one of under 0.1 eV. Heat that electrons carry, which is most of a good metal's, is left out, and so is their scattering of phonons. In our test, InAs, InSb and black phosphorus, whose calculated gaps are under 0.1 eV, came within 13% of their measured conductivities. Cu, TiC and θ-TaN came within 15% of the lattice's part in published calculations that have that scattering, but W was 4 times as high. Al was about 2 to 3.5 times as high as published even without it.", "The strongest bonds set the cubic forces' share, which says little of a loosely held atom.", "The carriers' medians are weighted by the heat that each mode carries, and that of the free path needn't be the product of the other two. These medians follow whichever modes still carry the heat, so more scattering can raise them.", "Branches are counted from the lowest at each wavevector.", "The phonons' mesh has 2,205 wavevectors, and a listed mode's share of the heat is that of all its equivalent wavevectors together. The modes nearest Γ also stand for the longer waves that the mesh misses, so their shares, and those of the lowest frequencies, depend on the mesh. The four-phonon rates are sampled at random, so the lifetime and share of a mode that is scattered mostly that way can be far off.", "The grains' walls are taken to scatter every phonon.", "The heat capacity and the diffusivity too are the vibrations' alone.", "The supercells' electrons are smeared by 0.2 eV, which weakens any anomaly that comes from the Fermi surface.", "Wavevectors q are in the reciprocal axes of the conventional cell.", "The values leave out spin–orbit coupling."], "caution": "Some of these results are doubtful; see the notes after them.", "values": {"conductivity_W_per_m_K": 18, "conductivity_by_axis_W_per_m_K": {"a": 20, "b": 20, "c": 14}, "isotopically_pure_conductivity_W_per_m_K": 19, "conductivity_in_100_nm_grains_W_per_m_K": 12, "lattice_thermal_diffusivity_mm2_per_s": 8.6, "isochoric_heat_capacity_MJ_per_m3_K": 2.1, "heat_carriers": {"median_free_path_nm": 46, "median_speed_km_per_s": 1.8, "median_lifetime_ps": 23, "percent_of_heat_capacity_that_carries_half_the_heat": 8.4}, "frequency_below_which_heat_is_carried_cm-1": {"50%": 91, "90%": 134}, "percent_of_heat_by_frequency_cm-1": {"0 to 20": 1, "20 to 40": 9, "40 to 60": 9, "60 to 80": 17, "80 to 100": 29, "100 to 120": 16, "120 to 140": 12, "140 to 160": 5, "over 160": 2}, "percent_of_heat_by_branch": {"1": 15, "2": 11, "3": 17, "4": 10, "5": 13, "6": 8, "7 to 18": 25}, "modes_that_carry_the_most_heat": [{"branch": 3, "at": "q = (1/21, 0, 0)", "equivalent_wavevectors": 6, "frequency_cm-1": 23, "speed_km_per_s": 4.1, "lifetime_ps": 130, "percent_of_heat": 2.0}, {"branch": 1, "at": "q = (1/21, 0, 1/5)", "equivalent_wavevectors": 12, "frequency_cm-1": 20, "speed_km_per_s": 2.6, "lifetime_ps": 130, "percent_of_heat": 1.4}, {"branch": 3, "at": "q = (0, 0, 1/5)", "equivalent_wavevectors": 2, "frequency_cm-1": 29, "speed_km_per_s": 5.0, "lifetime_ps": 110, "percent_of_heat": 1.1}, {"branch": 5, "at": "q = (2/21, 1/21, 2/5)", "equivalent_wavevectors": 24, "frequency_cm-1": 82, "speed_km_per_s": 3.7, "lifetime_ps": 26, "percent_of_heat": 0.9}, {"branch": 1, "at": "q = (1/21, 0, 0)", "equivalent_wavevectors": 6, "frequency_cm-1": 13, "speed_km_per_s": 2.3, "lifetime_ps": 180, "percent_of_heat": 0.8}, {"branch": 5, "at": "q = (1/21, 0, 2/5)", "equivalent_wavevectors": 12, "frequency_cm-1": 62, "speed_km_per_s": 4.6, "lifetime_ps": 27, "percent_of_heat": 0.8}, {"branch": 3, "at": "q = (2/21, 1/21, 1/5)", "equivalent_wavevectors": 24, "frequency_cm-1": 65, "speed_km_per_s": 3.4, "lifetime_ps": 22, "percent_of_heat": 0.6}, {"branch": 6, "at": "q = (1/21, 0, 2/5)", "equivalent_wavevectors": 12, "frequency_cm-1": 86, "speed_km_per_s": 4.1, "lifetime_ps": 29, "percent_of_heat": 0.6}], "heat_capacity_weighted_anharmonic_linewidth_percent_of_frequency": 0.54, "cubic_forces_at_classical_thermal_displacements_percent_of_harmonic": 21, "four_phonon_percent_of_heat_carrying_phonons_scattering": 19, "tunnelling_percent_of_conductivity": 0}, "structure": {"cell": {"a": 3.381, "c": 11.739}, "sites": [["Hf", "4f", "1/3", "2/3", 0.1005], ["S", "2b", 0, 0, 0.25]], "relaxed_in": "r²SCAN", "starting_structure": "a calculated one from the Materials Project"}, "ground_state": {"method": "r²SCAN", "program": "dft", "energy_above_hull_meV_per_atom": 0, "magnetic_order": "none"}, "notes_on_the_results": {"notes": ["Its phonons live so long that scattering by electrons, which is left out, may well dominate. So the conductivity may be several times too high, and fall too fast with temperature.", "The conductivity would be 38% higher without four-phonon scattering, and 14% lower in the relaxation-time approximation.", "Our own correction for the longest sound waves, which phono3py's mesh samples poorly, gives 3% of the conductivity.", "A separate calculation of its harmonic spectrum, by frozen waves, found no imaginary mode at its own wavevectors."]}, "run_times": {"this_property": ["Drawing of randomly displaced supercells: 1 s on 4 vCPUs (Intel Xeon).", "r²SCAN single point, 92 runs: from 11 s (18 atoms, 50 k-points) to 2.2 min (30 atoms, 72 k-points) on 16 vCPUs, summing to 61 min.", "r²SCAN single point, 4 runs (18 atoms, 48 k-points): 48 to 56 s each on 4 vCPUs (AMD EPYC), summing to 3.4 min.", "phono3py and FourPhonon, phonon Boltzmann transport with three-phonon scattering and randomly sampled four-phonon processes, after a fit of force constants to given forces (6 atoms, 2,205 three-phonon q-points): 3.5 min on 16 vCPUs (Intel Xeon).", "Together these used 17 vCPU-hours."]}}